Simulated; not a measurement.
{"formula": "SrCaBiAmO6", "space_group": "P-1", "property": "relaxed structure and formation energy", "method": {"name": "r²SCAN", "program": "dft", "known_error": "On compounds of Pa to Cm in our tests, with or without rVV10, it missed over 50 measured formation enthalpies by 0.07 to 0.08 eV per atom and 147 volumes by 2.2% on average."}, "notes": ["DFT took every step of the relaxation. No distortion of lower symmetry was looked for, except any that an order of spins or orbitals brings, so the crystal may be unstable against one.", "The values with spin–orbit coupling rest on a further run, with no atom moved and the spins started along c. All the others leave it out. With Pa to Cm we haven't tested the coupling's effect on the formation energy against measurement, and it can differ much between functionals and between programs.", "The hull is built from a list of measured and predicted phases of these elements, in the same method. Most of those were relaxed by a learned potential and then loosely by DFT, which in a few left the potential's cell as it was.", "In our tests the cohesive energies of Th to Cm missed by up to 1 eV per atom.", "Without spin–orbit coupling, which lowers free atoms of Tl, Pb, Bi and Po, the cohesive energy is too high.", "The density takes Am's mass number as 243.", "A label such as Bi1 counts that element's sites, in the structure's order.", "Nearly all the compounds of Am from which the hull is built are copies of like elements' compounds, so a missing competing phase is likelier than usual.", "A partly filled 5f shell has several states in r²SCAN, and a calculation can end in one that is up to 0.1 eV per atom above the lowest, with another gap and another ranking of the magnetic orders. In our tests against measurement, r²SCAN bound trivalent americium too weakly, by about 0.8 eV for each Am atom, and tetravalent by 0.4. So it can make americium divalent where it really isn't.", "The moments on americium are the spins alone, without the orbital moment. In trivalent americium, the usual kind, the orbital moment cancels the spin, so americium may really have no moment.", "Americium has no stable isotope, so this crystal is radioactive.", "Its gap is called direct or indirect in the zone of the magnetic cell, which is twice as large as the crystal's primitive cell and folds its bands. r²SCAN puts the filled 5f levels of americium too high and the empty ones too low, so the real gap may be much wider than r²SCAN's, as it was by 1.5 to 2 eV in our tests of three dioxides.", "r²SCAN can choose the wrong magnetic order, or give one to a crystal that really has none."], "caution": "Some of these results are doubtful; see the notes after them.", "structure": {"cell": {"a": 5.87, "b": 6.089, "c": 8.449, "alpha": 90, "beta": 89.96, "gamma": 89.92}, "sites": [["Sr", "2i", 0.0107, 0.5548, 0.7526], ["Ca", "2i", 0.4855, 0.0497, 0.7478], ["Bi", "1a", 0, 0, 0], ["Bi", "1h", 0.5, 0.5, 0.5], ["Am", "1b", 0, 0, 0.5], ["Am", "1e", 0.5, 0.5, 0], ["O", "2i", 0.1294, 0.0412, 0.2614], ["O", "2i", 0.2008, 0.3161, 0.9536], ["O", "2i", 0.1846, 0.2896, 0.5618], ["O", "2i", 0.3209, 0.7966, 0.9285], ["O", "2i", 0.2952, 0.8146, 0.5657], ["O", "2i", 0.3955, 0.5699, 0.2392]], "relaxed_in": "r²SCAN", "before_relaxation": {"source": "a guess, made by putting other elements into another crystal's structure, with its cell estimated from like compounds, by learned potentials and a fit to DFT's volumes", "space_group": "P-1", "cell": {"a": 5.851, "b": 6.029, "c": 8.416, "alpha": 89.95, "beta": 89.68, "gamma": 89.93}, "sites": [["Sr", "2i", 0.0115, 0.5518, 0.7501], ["Ca", "2i", 0.4857, 0.0486, 0.7479], ["Bi", "1a", 0, 0, 0], ["Bi", "1h", 0.5, 0.5, 0.5], ["Am", "1b", 0, 0, 0.5], ["Am", "1e", 0.5, 0.5, 0], ["O", "2i", 0.1248, 0.0375, 0.2383], ["O", "2i", 0.1846, 0.2915, 0.943], ["O", "2i", 0.2069, 0.3086, 0.552], ["O", "2i", 0.2935, 0.8124, 0.9336], ["O", "2i", 0.3193, 0.7952, 0.5657], ["O", "2i", 0.3972, 0.5622, 0.2612]]}}, "values": {"formation_energy_eV_per_atom": -2.534, "energy_above_hull_meV_per_atom": 40, "cohesive_energy_eV_per_atom": 5.08, "band_gap_eV": 1.03, "gap_is_direct": false, "least_direct_gap_eV": 1.04, "density_g_per_cm3": 7.43, "volume_Å3_per_atom": 15.1, "magnetic_order": "antiferromagnetic", "kind_of_order_is_decided_in_this_method": true, "net_moment_μB_per_formula_unit": 0.0, "formation_energy_with_spin_orbit_eV_per_atom": -2.54, "band_gap_with_spin_orbit_eV": 0.95, "dimensions_of_bonding": 3, "is_polar": false, "nearest_neighbours_Å": {"Am–O": 2.12, "Bi–O": 2.29, "Ca–O": 2.33, "Sr–O": 2.5}, "neighbours": {"Sr": "8 O at 2.50 to 3.04 Å [1 more O at 3.57 Å]", "Ca": "8 O (4 at 2.33 to 2.42 and 4 at 2.78 to 3.11 Å) [1 more O at 3.65 Å]", "Bi1 and Bi2": "6 O at 2.29 to 2.35 Å [BiO₆ octahedron, angles 84 to 96°]", "Am1 and Am2": "6 O at 2.12 to 2.17 Å [AmO₆ octahedron]", "O1 and O6": "1 Am at 2.15 to 2.17 Å, 1 Ca at 2.33 to 2.42 Å, 1 Bi at 2.33 to 2.35 Å and 1 Sr at 2.50 to 2.60 Å", "O2 and O3": "1 Am at 2.12 to 2.14 Å, 1 Bi at 2.29 to 2.31 Å, 2 Sr (1 at 2.50 and 1 at 2.88 to 3.04 Å) and 1 Ca at 2.78 to 2.90 Å", "O4 and O5": "1 Am at 2.14 to 2.17 Å, 1 Bi at 2.33 Å, 2 Ca (1 at 2.38 and 1 at 3.06 to 3.11 Å) and 1 Sr at 2.78 to 2.79 Å"}, "shortest_distances_of_other_pairs_Å": {"Sr–Bi": 3.42, "Sr–Am": 3.45, "Ca–Bi": 3.45, "Ca–Am": 3.47}, "lowest_mixture_of_other_formulas": [{"formula": "Sr3CaBi2O9", "space_group": "P-1", "share_of_atoms": 0.375, "formation_energy_eV_per_atom": -2.238, "structure_is_by_analogy": true}, {"formula": "AmO2", "space_group": "Fm-3m", "share_of_atoms": 0.3, "formation_energy_eV_per_atom": -3.092}, {"formula": "SrBi2O4", "space_group": "C2/m", "share_of_atoms": 0.175, "formation_energy_eV_per_atom": -1.855, "structure_is_from": "the Materials Project"}, {"formula": "CaO", "space_group": "Fm-3m", "share_of_atoms": 0.15, "formation_energy_eV_per_atom": -3.219, "structure_is_from": "the Materials Project"}], "energy_above_that_mixture_meV_per_atom": 40}, "notes_on_the_results": {"notes": ["Through its 8 O, Sr shares faces with 1 Bi and 1 Am, edges with 2 Sr, 2 Ca, 2 Bi and 2 Am, and corners with 6 Ca, 1 Bi and 1 Am. Through its 8 O, Ca shares faces with 1 Bi and 1 Am, edges with 2 Sr, 2 Ca, 2 Bi and 2 Am, and corners with 6 Sr, 1 Bi and 1 Am. Through its 6 O, Bi1 shares faces with 2 Sr, edges with 4 Ca, and corners with 2 Sr and 6 Am. Through its 6 O, Bi2 shares faces with 2 Ca, edges with 4 Sr, and corners with 2 Ca and 6 Am. Through its 6 O, Am1 shares faces with 2 Sr, edges with 4 Ca, and corners with 2 Sr and 6 Bi. Through its 6 O, Am2 shares faces with 2 Ca, edges with 4 Sr, and corners with 2 Ca and 6 Bi.", "The formation energy is relative to fcc Sr (ferromagnetic in r²SCAN, unlike the real metal; the moments lower that metal by about 8 meV per Sr atom), fcc Ca, rhombohedral Bi, distorted double hcp Am (antiferromagnetic in r²SCAN, unlike the real metal) and O₂ molecules.", "Another structure of this formula, one built by analogy with a form of SrCaSmBiO₆, in space group Pnnn, lies 40 meV per atom above the crystal.", "The relaxed crystal is itself among the listed phases, one built by analogy with a form of SrCaSmBiO₆.", "Spin–orbit coupling changes the gap by at most a third, and on average narrows the direct gaps by under a third of the least one, so the bands are taken not to be inverted by it. Its band edges weren't searched for again with spin–orbit coupling, so its gap with that may be too wide."]}, "run_times": {"relaxation_and_ground_state": ["r²SCAN single point, 23 runs (spin-polarised): from 20 s (20 atoms, 36 k-points, light settings) to 2.8 min (20 atoms, 192 k-points) on 16 vCPUs (Intel Xeon), summing to 21 min.", "r²SCAN relaxation, 2 runs (spin-polarised): 6.6 min (40 atoms, 16 k-points, 7 steps) and 9.5 min (20 atoms, 140 k-points, 12 steps) on 16 vCPUs (Intel Xeon).", "r²SCAN single point with band energies, 3 runs (40 atoms, spin-polarised): from 51 s (12 k-points, bands at 12 k-points) to 3.6 min (72 k-points, bands at 81 k-points) on 16 vCPUs (Intel Xeon), summing to 7.9 min.", "r²SCAN+SOC single point with band energies (40 atoms, 12 k-points, bands at 12 k-points): 11 min on 16 vCPUs (Intel Xeon).", "Together these used 15 vCPU-hours."]}}